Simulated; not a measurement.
{"formula": "V3Ir4Al8", "space_group": "Pm-3m", "property": "relaxed structure and formation energy", "method": {"name": "r²SCAN", "program": "dft", "known_error": "On magnetic metals in our tests, it missed measured formation enthalpies by 0.08 eV per atom and volumes by 2% on average. Its competing phases and elements may have used any of our builds. Put on one zero, their energies agreed within 0.13 meV per atom in nine of ten, but about one magnetic run in fifty ended in another state."}, "notes": ["A learned potential took the relaxation's first steps, and DFT finished it. No distortion of lower symmetry was looked for, except any that an order of spins or orbitals brings, so the crystal may be unstable against one.", "The values with spin–orbit coupling rest on a further run, with no atom moved and the spins started along c. All the others leave it out.", "The hull is built from a list of measured and predicted phases of these elements, in the same method. Most of those were relaxed by a learned potential and then loosely by DFT, which in a few left the potential's cell as it was.", "In our tests the cohesive energies of 22 transition metals missed by 0.4 eV per atom on average, and a compound carries its elements' errors in proportion.", "The states at the Fermi level are averaged over about 0.1 eV.", "A label such as Ir1 counts that element's sites, in the structure's order.", "The formation energy is relative to bcc V, fcc Ir and fcc Al.", "Our list of phases has no other structure of this formula, so none was compared.", "r²SCAN can give a metal moments that are too large, or that the real one lacks, and can choose the wrong order."], "structure": {"cell": {"a": 6.012}, "sites": [["V", "3c", 0, 0.5, 0.5], ["Ir", "1b", 0.5, 0.5, 0.5], ["Ir", "3d", 0.5, 0, 0], ["Al", "8g", 0.243, 0.243, 0.243]], "relaxed_in": "r²SCAN", "before_relaxation": {"source": "a guess, made by putting other elements into another crystal's structure, and relaxing or resizing it with learned potentials", "space_group": "Pm-3m", "cell": {"a": 6.009}, "sites": [["V", "3c", 0, 0.5, 0.5], ["Ir", "1b", 0.5, 0.5, 0.5], ["Ir", "3d", 0.5, 0, 0], ["Al", "8g", 0.2431, 0.2431, 0.2431]]}}, "values": {"formation_energy_eV_per_atom": -0.795, "energy_above_hull_meV_per_atom": 0, "cohesive_energy_eV_per_atom": 5.54, "band_gap_eV": 0.0, "states_at_fermi_level_per_eV_per_atom": 0.52, "unenhanced_sommerfeld_coefficient_mJ_per_K2_per_mol_of_atoms": 1.24, "density_g_per_cm3": 8.69, "volume_Å3_per_atom": 14.49, "magnetic_order": "ferromagnetic", "kind_of_order_is_decided_in_this_method": true, "net_moment_μB_per_formula_unit": 7.48, "formation_energy_with_spin_orbit_eV_per_atom": -0.787, "band_gap_with_spin_orbit_eV": 0.0, "states_at_fermi_level_with_spin_orbit_per_eV_per_atom": 0.52, "dimensions_of_bonding": 3, "is_polar": false, "nearest_neighbours_Å": {"Ir–Al": 2.58, "V–Al": 2.63}, "neighbours": {"V": "8 Al at 2.63 Å and 6 Ir at 3.01 Å", "Ir1": "8 Al at 2.68 Å and 6 V at 3.01 Å", "Ir2": "8 Al at 2.58 Å and 4 V at 3.01 Å [distorted cuboctahedron]", "Al": "4 Ir (3 at 2.58 and 1 at 2.68 Å), 3 V at 2.63 Å and 3 Al at 2.92 Å"}, "lowest_mixture_of_other_formulas": [{"formula": "IrAl2", "space_group": "Cmcm", "share_of_atoms": 0.733, "formation_energy_eV_per_atom": -0.881, "structure_is_by_analogy": true}, {"formula": "V3Al", "space_group": "Fm-3m", "share_of_atoms": 0.178, "formation_energy_eV_per_atom": -0.278, "structure_is_from": "our own calculations"}, {"formula": "V3Ir", "space_group": "Pm-3n", "share_of_atoms": 0.089, "formation_energy_eV_per_atom": -0.563, "structure_is_from": "the Materials Project"}], "energy_above_that_mixture_meV_per_atom": -49}, "notes_on_the_results": {"notes": ["The relaxed crystal is itself among the listed phases, one built by analogy with a form of Hf₃Ir₄Al₈."]}, "run_times": {"relaxation_and_ground_state": ["The learned potential PET-OMat, first guess at the structure, which DFT may not use (15 atoms): 7 s on 4 vCPUs (AMD EPYC).", "r²SCAN single point, 4 runs (15 atoms): from 7 s (256 k-points, light settings) to 22 s (432 k-points, spin-polarised) on 4 vCPUs (AMD EPYC), summing to 49 s.", "r²SCAN single point, 8 runs (spin-polarised): from 9 s (15 atoms, 256 k-points, light settings) to 52 s (60 atoms, 108 k-points) on 16 vCPUs (AMD EPYC), summing to 3.2 min.", "r²SCAN relaxation, 3 runs (spin-polarised): from 11 s (15 atoms, 256 k-points, 4 steps) to 52 s (60 atoms, 49 k-points, 5 steps) on 16 vCPUs, summing to 1.7 min.", "r²SCAN single point with band energies (15 atoms, 432 k-points, bands at 72 k-points, spin-polarised): 14 s on 16 vCPUs (AMD EPYC).", "r²SCAN single point with density of states (15 atoms, 5×5×5 k-mesh, 10×10×10 k-mesh for the density of states, spin-polarised): 12 s on 16 vCPUs (AMD EPYC).", "r²SCAN+SOC single point with density of states (15 atoms, 5×5×5 k-mesh, 10×10×10 k-mesh for the density of states): 37 s on 16 vCPUs (AMD EPYC).", "Together these used 1.7 vCPU-hours."]}}